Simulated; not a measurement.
{"formula": "PrAlO3", "space_group": "R-3c", "property": "the elastic constants, and the bulk, shear and Young's moduli", "method": {"name": "small strains, starting from the crystal as relaxed in r²SCAN", "program": "our DFT code", "run_in": "r²SCAN", "as_run": ["Our DFT code strained the relaxed crystal, in r²SCAN."], "in_general": "The cell is strained slightly along each independent direction, its atoms are relaxed, and the elastic constants are read from the stresses, in the ground state's own method and magnetic order. The moduli are Hill's means for a dense polycrystal at 0 K. They say how a perfect crystal gives at first, and nothing of when it yields or breaks. Our DFT code, VASP or ABINIT gives the forces and stresses, and our own scripts fit the constants to them. Outside our DFT code they also relax the atoms, and they correct VASP's stress for its cutoff.", "caveats": ["Our PAW files hold the 4f electrons of Pr in the core, as those of a trivalent ion, so its 4f moments and levels are left out unless a method treats that shell by name."]}, "notes": ["Our DFT code strained the relaxed crystal, in r²SCAN."], "values": {"bulk_modulus_in_GPa": 205, "shear_modulus_in_GPa": 124, "Young's_modulus_in_GPa": 310}, "structure": {"cell": {"a": 5.353, "c": 12.996}, "sites": [["Pr", "6a", 0, 0, 0.25], ["Al", "6b", 0, 0, 0], ["O", "18e", 0.4586, 0, 0.25]], "relaxed_in": "r²SCAN", "starting_structure": "a calculated one from the Materials Project"}, "notes_on_the_results": {"notes": ["Elastic constants in GPa (atoms relaxed under strains of about 1%, x along a and y in the plane of a and b): C₁₁ = 372, C₁₂ = 138, C₁₃ = 99.8, C₃₃ = 430, C₄₄ = 129, C₁₄ = 39.6.", "A polycrystal, by Hill's mean: bulk modulus 205 GPa, shear modulus 124 GPa, Young's modulus 310 GPa, Poisson's ratio 0.25."]}, "run_times": {"this_calculation": ["Our DFT code, r²SCAN relaxation in a fixed cell for the elastic constants, 4 runs (10 atoms, 6×6×6 k-mesh): from 12 s to 15 s (both of those: 7 steps) on 16 vCPUs (AMD EPYC), summing to 52 s.", "Our DFT code, r²SCAN relaxation in a fixed cell for the elastic constants (10 atoms, 6×6×6 k-mesh, 1 step): 8 s on 4 vCPUs (AMD EPYC).", "Together these used 14 vCPU-minutes."]}}